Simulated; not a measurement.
{"formula": "NH4GaBP2O8(OH)", "space_group": "P2_1/c", "property": "elastic stiffness", "method": {"name": "r²SCAN, from the stresses under strains of about 1% with the atoms relaxed, at 0 K", "program": "dft", "known_error": "In our tests of r²SCAN on semiconductors and insulators without moments, the bulk modulus was typically 6% from the measured one (167 crystals), and the shear modulus 4%, mostly too high (57)."}, "notes": ["The constants are the independent ones, in Voigt's notation, with x along a and y in the plane of a and b.", "The first three moduli are a polycrystal's, as Hill's means of Reuss's and Voigt's bounds, and they give the sound speeds and the Debye temperature. The hydrostatic bulk modulus is a single crystal's, in the limit of zero pressure. The minimum conductivity is Cahill's estimate of what vibrations alone would carry in the same solid fully disordered, at high temperature, and isn't the crystal's.", "An elastically stable crystal can still have unstable vibrations.", "The remaining notes are on the crystal's structure and ground state.", "The gap in r²SCAN is typically 20 to 30% too narrow, by our tests."], "caution": "Some of these results are doubtful; see the notes after them.", "values": {"bulk_modulus_GPa": 52.8, "shear_modulus_GPa": 33.3, "young_modulus_GPa": 82.6, "poisson_ratio": 0.24, "elastically_stable": true, "elastic_constants_GPa": {"C11": 125, "C12": 26.1, "C13": 44.9, "C22": 65.6, "C23": 35.5, "C33": 155, "C44": 28.0, "C55": 30.3, "C66": 51.6, "C15": 18.0, "C25": 15.9, "C35": 14.6, "C46": 19.7}, "density_g_per_cm3": 2.79, "hydrostatic_bulk_modulus_GPa": 43.6, "bulk_modulus_bounds_GPa": [43.6, 62.0], "shear_modulus_bounds_GPa": [28.7, 37.9], "universal_anisotropy_index": 2.0, "bulk_over_shear_modulus": 1.59, "young_moduli_along_x_y_z_GPa": [104, 51.1, 127], "linear_compressibilities_along_x_y_z_per_TPa": [5.81, 14.5, 2.61], "longitudinal_sound_speed_km_per_s": 5.9, "transverse_sound_speed_km_per_s": 3.45, "mean_sound_speed_km_per_s": 3.83, "debye_temperature_K": 537, "minimum_lattice_thermal_conductivity_W_per_m_K": 1.6}, "structure": {"cell": {"a": 9.398, "b": 8.274, "c": 9.619, "beta": 103.88}, "sites": [["N", "4e", 0.1747, 0.0967, 0.0651], ["H", "4e", 0.1043, 0.1875, 0.0201], ["H", "4e", 0.1421, 0.0512, 0.153], ["H", "4e", 0.175, 0.0057, -0.0076], ["H", "4e", 0.2777, 0.1426, 0.1017], ["H", "4e", 0.3928, 0.074, 0.5], ["Ga", "4e", 0.2082, 0.6544, 0.9345], ["B", "4e", 0.3318, 0.0617, 0.6933], ["P", "4e", 0.074, 0.5599, 0.2048], ["P", "4e", 0.4174, 0.7403, 0.7247], ["O", "4e", 0.0767, 0.5137, 0.8036], ["O", "4e", 0.0804, 0.661, 0.0736], ["O", "4e", 0.1124, 0.6545, 0.3457], ["O", "4e", 0.1866, 0.083, 0.7201], ["O", "4e", 0.3083, 0.0468, 0.5356], ["O", "4e", 0.3504, 0.6289, 0.817], ["O", "4e", 0.3535, 0.7157, 0.566], ["O", "4e", 0.4076, 0.5799, 0.2682], ["O", "4e", 0.4137, 0.2091, 0.7413]], "relaxed_in": "r²SCAN", "starting_structure": "a measured one from the Crystallography Open Database"}, "ground_state": {"method": "r²SCAN", "program": "dft", "energy_above_hull_meV_per_atom": 0, "magnetic_order": "none"}, "notes_on_the_results": {"notes": ["The crystal is so anisotropic that its polycrystal's bulk modulus, and what follows from that, is only a rough guide."]}, "run_times": {"this_property": ["r²SCAN relaxation in a fixed cell for the elastic constants, 9 runs (76 atoms, 24 k-points): from 23 s (1 step) to 1.8 min (7 steps) on 16 vCPUs (Intel Xeon), summing to 11 min."]}}